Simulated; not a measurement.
{"formula": "La3Ir2Sn4", "space_group": "C2/m", "property": "Mössbauer parameters", "of": {"nucleus": "119Sn"}, "method": {"name": "r²SCAN", "program": "dft", "known_error": "In our tests its isomer shifts missed 27 measured ones by 0.12 mm/s on average, and its splittings were typically a quarter off, and too large for tin(II)."}, "notes": ["The parameters are for atoms at rest. Velocities are for the γ ray of 23.87 keV. The splitting has the sign of eQVzz, for the excited level's tabulated quadrupole moment Q of −132 mb (Stone, IAEA, INDC(NDS)-0833, 2021). A site's number counts its element's sites in the structure's order.", "The isomer shift is against CaSnO₃ or SnO₂, from the density at the nucleus by a straight line that is fitted to the measured shifts of 27 sites. How well it ranks similar crystals hasn't been tested.", "Spin–orbit coupling is left out, which can move the gradients at and beside Ir and Sn. In our tests it moved some heavy elements' by next to nothing, and Bi's in Bi₂Se₃ by over half."], "values": {"sites": {"Sn1": {"isomer_shift_mm_per_s": 1.78, "quadrupole_splitting_mm_per_s": -1.23, "Vzz_1e21_V_per_m2": 14.2, "asymmetry": 0.54, "Vzz_axis": "at 70° to its shortest bond (to Ir)"}, "Sn2": {"isomer_shift_mm_per_s": 1.98, "quadrupole_splitting_mm_per_s": 1.61, "Vzz_1e21_V_per_m2": -19.4, "asymmetry": 0.17, "Vzz_axis": "at 49° to its shortest bond (to Ir)"}}, "mean_isomer_shift_mm_per_s": 1.88}, "structure": {"cell": {"a": 11.909, "b": 4.627, "c": 8.937, "beta": 106.56}, "sites": [["La", "2a", 0, 0, 0], ["La", "4i", 0.3724, 0, 0.313], ["Ir", "4i", 0.2987, 0, 0.6214], ["Sn", "4i", 0.095, 0, 0.392], ["Sn", "4i", 0.2948, 0, 0.9206]], "relaxed_in": "r²SCAN", "starting_structure": "a calculated one from the Alexandria database"}, "ground_state": {"method": "r²SCAN", "program": "dft", "energy_above_hull_meV_per_atom": 62, "magnetic_order": "none"}, "notes_on_the_results": {"notes": ["By Löwdin's projections, Sn1's valence shell holds 1.39 s and 2.86 p electrons, of which the p orbital along the axis of Vzz holds 0.87 electrons, and the two across it 0.99 each on average; Sn2's valence shell holds 1.39 s and 2.85 p electrons, of which the p orbital along the axis of Vzz holds 1.10 electrons, and the two across it 0.87 each on average. These counts move charge from anions to cations, so they compare only between sites with like neighbours, and to about 0.03 electron. In our tests such counts followed large changes of a gradient, but not always those of about 10%. In a few test crystals an s electron was worth about +3.6 mm/s of shift, and a p electron −0.4."]}, "run_times": {"this_property": ["r²SCAN single point with electric field gradients, 2 runs (9 atoms): 20 s (810 k-points) and 43 s (1,728 k-points) on 16 vCPUs.", "r²SCAN single point (9 atoms, 450 k-points): 22 s on 16 vCPUs (AMD EPYC).", "Together these used 23 vCPU-minutes."]}}